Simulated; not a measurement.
{"kind": "the pinning of a ferroelectric domain wall by a point defect", "material": "AlN", "phase": "wurtzite (P6₃mc), whose non-polar parent has flat hexagonal layers. That phase is assumed, and needn't be the stable one, nor switch in practice", "condition": "on its own relaxed lattice", "wall": "180° wall on (11-20), the armchair inversion boundary", "defect": "Ca in place of Al, with a charge of −1", "site": "at (0.333, 0.667, 0) of the non-polar parent's cell", "method": "Plane-wave PAW DFT at 0 K, with no applied field and no zero-point energy, in our DFT code, whose builds are named with the runs below. The main method is r²SCAN+rVV10, on whose forces the structures were relaxed. The periodic cell has 240 sites and two walls, and is 23 Å long. Its vectors are held at the clean cell's, midway through a step. The defect repeats every 9.9 Å along the wall, one to 107 Å², and every energy is for that area. A uniform background balances its charge, with no correction. Its images make a charged sheet, whose field can attract a wall that is more polarisable than a domain. One wall was put at 6 places, 1.6 Å apart. At each, the defect began on its own site, wherever the switching had carried that, and its diffusion wasn't searched. Deep in a domain the defect lies 7.0 Å or more from either wall. Each time DFT relaxed it, the learned potential PET-MAD then relaxed 11 shaken copies, and DFT tried the lowest other forms that it found, and those from the wall's other places, if any. A wall's stated distance leaves out any slide or lean of under a fifth of a step. At its lowest place, the host's moves and any empty site count from a clean cell whose wall lies only about there, which can shift them by 0.1 Å or more. A climbing elastic band joins each place to the next. It began on the clean wall's path, and on another too where PET-MAD found a lower one from other orders of the moving rows. The wall was held flat, so that all the rows of atoms in one plane reverse together, and PET-MAD proposed the band's steps. A wall that moves row by row meets lower barriers. The values in r²SCAN, PBEsol, LDA and HSE06 are single points on the main method's structures, stretched to each one's own lattice, which tend to agree better than separate relaxations would. Our DFT code's energies are on a shifted 2×2×1 k-mesh, at a cutoff of 540 eV (510 in HSE06). Its search for lower electronic states was on for each of those points, which were closed shells, without spin.", "numerical_checks": "For 55 cases in AlN, GaN and ZnO, a cell of 1.5 or 2 times the area, with longer columns, changed 54 bindings by 0.012 eV on average (7% of their mean size, and 0.15 eV at most, though some under 0.04 eV rose by half or more), and one by 0.22 eV, or 46% (GaN's N vacancy with a charge of +3, which took another form in the wider cell). But the barrier through the defect, less the clean wall's, fell in 46 of the 47 that have one, on average by about 100% of its mean size, and in nine enough to change its sign. For three defects in PbTiO₃, at 2.25 times the area, those two changes were 27% and 87%. For six at HfO₂'s Pbca wall, at twice the area, they were 7% and 104%, and for a charged vacancy the second changed sign. At another of HfO₂'s (010) walls three bindings fell by 8 to 38%, most for a charged vacancy that had held the wall partway through a step. So barriers, and such bindings, hold only for the cell that is named. Other walls of fluorites, and the niobates, hadn't been compared so. In 16 cases VASP's bindings on the same structures differed by 4% on average. Three times as many shaken copies changed none of 15 defects in AlN, HfO₂ and PbTiO₃ by over 1 meV, but shakes can miss a lower form altogether. Only fluorites can have had such starts, and the method says if they did. ", "series": ["The 180° wall on (11-20), the armchair inversion boundary, in AlN, on its own relaxed lattice, with a defect at (0.333, 0.667, 0) of the non-polar parent's cell, in a supercell of 240 sites, changing the defect"], "lab_check": "No measured barrier or binding energy was found, nor any directly measured wall energy, so those are unchecked. The main method met five of six marks on walls' structure and gap, which were set beforehand. At GaN's (10-10) wall one domain's Ga layers lie 7.5 pm along c from the other's N layers, against a measured 8 ± 1 (7% less), and the wall expands by 4.7 pm, against 0 ± 4, which is the miss (1.7% of the planes' spacing; Labat et al., doi:10.1021/acsnano.5b03857). That plane is lower than (11-20), as is seen. The gap there is unchanged within 0.4%, where luminescence suggests a fall of 0.55% (arXiv:1607.04036). That met its mark only barely, so small changes of a gap shouldn't be trusted. In GaN with 31% Sc, the steps between facing columns are 2% larger for the metals, and 15% smaller for N, than those imaged in a film that its authors modelled at that share (arXiv:2312.08645).", "frame": "The wall lies in the xy plane, with the domain A above it and B below, and a step moves it upwards, so that B grows. From the non-polar parent, A's cations are shifted against its anions towards +x, and B's towards −x, and at a 90° wall both towards +z as well. A row is a line of atoms along x.", "meanings": "The binding energy is how far the lowest of the wall's places lies below the defect deep in the domain that it prefers. It's about zero or negative for a defect that repels the wall. The highest climb is the largest rise from any place to a later one as the wall passes, where steps beyond those calculated are taken to have the clean barrier.", "binding_energy_eV": {"r²SCAN+rVV10": 0.045, "r²SCAN": 0.045, "PBEsol": 0.049, "LDA": 0.054, "HSE06": 0.042}, "energy_deep_in_B_less_that_deep_in_A_eV": {"r²SCAN+rVV10": 0.0, "r²SCAN": 0.0, "PBEsol": 0.0, "LDA": 0.0, "HSE06": 0.0}, "clean_wall's_barrier_eV": {"r²SCAN+rVV10": 2.042, "r²SCAN": 2.048, "PBEsol": 1.873, "LDA": 1.946, "HSE06": 2.017}, "barrier_of_the_step_through_the_defect_upwards_and_downwards_eV": {"r²SCAN+rVV10": [1.848, 1.848], "r²SCAN": [1.865, 1.865], "PBEsol": [1.692, 1.691], "LDA": [1.742, 1.742], "HSE06": [1.842, 1.842]}, "highest_climb_to_pass_the_defect_upwards_and_downwards_eV": {"r²SCAN+rVV10": [2.199, 2.199], "r²SCAN": [2.217, 2.217], "PBEsol": [2.011, 2.012], "LDA": [2.076, 2.076], "HSE06": [2.178, 2.178]}, "agreement": "The methods agree on the sign of the defect's binding energy to the wall, and span 22% of the largest value. The methods agree on the sign of the barrier of the step through the defect, as the mean of its two directions, less the clean wall's, and span 14% of the largest value. The methods agree on the sign of the highest climb to pass the defect, in the harder direction, less the clean wall's barrier, and span 23% of the largest value.", "as_the_wall_passes": {"states": ["defect deep in A", "wall 3.9 Å below the defect", "top of band 1", "wall 2.3 Å below the defect", "top of band 2", "wall 0.8 Å below the defect", "top of band 3", "wall 0.8 Å above the defect", "top of band 4", "wall 2.3 Å above the defect", "top of band 5", "wall 3.9 Å above the defect", "defect deep in B"], "energies_eV": {"r²SCAN+rVV10": [0.0, -0.045, 2.043, 0.091, 2.155, -0.021, 1.827, -0.021, 2.155, 0.091, 2.043, -0.045, 0.0], "r²SCAN": [0.0, -0.045, 2.044, 0.089, 2.171, -0.009, 1.856, -0.009, 2.171, 0.09, 2.044, -0.045, 0.0], "PBEsol": [0.0, -0.035, 1.878, 0.081, 1.962, -0.049, 1.642, -0.049, 1.962, 0.082, 1.878, -0.035, 0.0], "LDA": [0.0, -0.036, 1.953, 0.084, 2.022, -0.054, 1.688, -0.054, 2.022, 0.084, 1.953, -0.036, 0.0], "HSE06": [0.0, -0.042, 2.014, 0.087, 2.137, -0.025, 1.816, -0.025, 2.137, 0.087, 2.015, -0.042, 0.0]}}, "in_r²SCAN+rVV10": {"clean_wall_energy_mJ_per_m2": 299, "single_domain": {"lattice_Å": {"a": 3.104, "c": 4.973}, "change_of_polarisation_as_the_wall_passes_by_Berry_phases_µC_per_cm2": 269.7}, "deep_in_A": {"Ca in place of Al": {"distances_to_the_nearest_counter_ions_Å": [2.19, 2.19, 2.19, 2.24, 2.96], "Bader_charge": 1.41}, "furthest_move_of_a_host_atom": "N, by 0.33 Å"}, "deep_in_B": {"Ca in place of Al": {"distances_to_the_nearest_counter_ions_Å": [2.19, 2.19, 2.19, 2.24, 2.96], "Bader_charge": 1.41}, "furthest_move_of_a_host_atom": "N, by 0.33 Å"}, "at_the_lowest_of_the_wall's_places": {"Ca in place of Al": {"distances_to_the_nearest_counter_ions_Å": [2.19, 2.19, 2.2, 2.24, 2.96], "Bader_charge": 1.41}, "furthest_move_of_a_host_atom": "N, by 0.35 Å"}}, "from_the_last_filled_level_to_the_first_empty_one_on_the_k-mesh_deep_in_A_deep_in_B_and_at_the_lowest_place_eV": {"about": "The charged sheet bends the bands across this cell, which can narrow these by 1 eV or more, and in a squat cell its images can widen them. So they're neither the crystal's gap nor a lone defect's level.", "r²SCAN+rVV10": [4.78, 4.78, 4.78], "HSE06": [5.6, 5.6, 5.6], "with_the_walls_and_no_defect": {"r²SCAN+rVV10": 5.43, "HSE06": 6.19}}, "structure_in_r²SCAN+rVV10": {"about": "The atoms within 3.9 Å of the defect at the lowest of the wall's places, in Å from it.", "atoms": ["Ca 0.000 0.000 0.000", "N -0.625 -1.027 1.833", "N -0.622 2.103 0.010", "N -0.635 -1.035 -1.834", "N 2.241 0.013 0.007", "N -2.957 0.013 0.008", "Al -2.448 -0.908 -1.604", "Al -2.448 -0.907 1.614", "Al -2.446 1.864 0.012", "Al 0.048 0.013 -3.137", "Al 0.060 -2.701 -1.607", "Al 0.055 -2.702 1.617", "Al 0.062 2.760 -1.548", "Al 2.611 -0.886 -1.557", "Al 2.607 -0.883 1.569", "Al 0.057 2.759 1.566", "Al 0.058 -0.008 3.173", "Al 2.608 1.814 0.011", "N -0.513 -3.548 0.007", "N -0.499 1.801 -3.082", "N -0.513 1.809 3.123", "N 1.964 -2.670 -1.554", "N 1.980 0.013 -3.090", "N 1.968 -2.673 1.574", "N 1.965 2.712 -1.541", "N 1.970 0.011 3.126", "N 1.969 2.709 1.563"]}, "run_times": ["r²SCAN+rVV10 relaxation of the unit cell in our DFT code, with starts or steps proposed by the learned potential PET-MAD, and its Berry phases (4 atoms): 26 s on 8 vCPUs (AMD EPYC).", "r²SCAN+rVV10 relaxations and elastic bands of a clean wall in our DFT code, with starts or steps proposed by the learned potential PET-MAD (60 atoms): 322 s on 8 vCPUs (AMD EPYC).", "r²SCAN+rVV10 single points in our DFT code, with a search for lower electronic states (60 atoms): 61 s on 8 vCPUs (AMD EPYC).", "r²SCAN+rVV10 relaxations and elastic bands of the clean wall in the defect's cell, in our DFT code, with starts or steps proposed by the learned potential PET-MAD (240 atoms): 3,493 s on 16 vCPUs (AMD EPYC).", "r²SCAN+rVV10 relaxations of the defect with the wall at one place, in our DFT code, with starts or steps proposed by the learned potential PET-MAD, 8 runs (240 atoms): 117 to 336 s each on 16 vCPUs (AMD EPYC 9755, AMD EPYC 9R45, Intel Xeon, Intel Xeon 6975P-C, Intel Xeon Platinum 8488C).", "r²SCAN+rVV10 relaxations in our DFT code, where the defect's forms at the wall's places differed, from each other's: 16 s on 16 vCPUs (Intel Xeon).", "r²SCAN+rVV10 elastic bands of one step of the wall, in our DFT code, with starts or steps proposed by the learned potential PET-MAD, 5 runs (240 atoms): 802 to 4,115 s each on 16 vCPUs (AMD EPYC, AMD EPYC 9R45, Intel Xeon).", "r²SCAN+rVV10 single points in our DFT code, with a search for lower electronic states, 2 runs (240 atoms): 378 to 750 s each on 16 vCPUs (AMD EPYC).", "r²SCAN relaxation of the unit cell in our DFT code, with starts or steps proposed by the learned potential PET-MAD, and its Berry phases (4 atoms): 22 s on 8 vCPUs (AMD EPYC).", "r²SCAN single points in our DFT code, with a search for lower electronic states, 2 runs (240 atoms): 807 to 946 s each on 16 vCPUs (AMD EPYC 9755, Intel Xeon).", "PBEsol relaxation of the unit cell in our DFT code, with starts or steps proposed by the learned potential PET-MAD, and its Berry phases (4 atoms): 20 s on 8 vCPUs (AMD EPYC).", "PBEsol single points in our DFT code, with a search for lower electronic states, 2 runs (240 atoms): 165 to 270 s each on 16 vCPUs (AMD EPYC, AMD EPYC 9R45).", "LDA relaxation of the unit cell in our DFT code, with starts or steps proposed by the learned potential PET-MAD, and its Berry phases (4 atoms): 17 s on 8 vCPUs (AMD EPYC).", "LDA single points in our DFT code, with a search for lower electronic states, 2 runs (240 atoms): 189 to 285 s each on 16 vCPUs (AMD EPYC).", "HSE06 relaxation of the unit cell in our DFT code, with starts or steps proposed by the learned potential PET-MAD (4 atoms): 19 s on 8 vCPUs (AMD EPYC).", "HSE06 single points in our DFT code, with a search for lower electronic states (240 atoms): 85 s on one H200.", "HSE06 single points in our DFT code, with a search for lower electronic states (240 atoms): 10,811 s on 16 vCPUs (Intel Xeon 6975P-C)."]}